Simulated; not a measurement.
{"formula": "HfTaW14", "space_group": "Cmmm", "property": "Bader charges", "method": {"name": "r²SCAN, with Bader's analysis of the density", "program": "our DFT code", "known_error": "In our tests on over 100 crystals, our DFT code's and VASP's mean charges of an element differed by 0.01 e in the median, and by about 0.3 e at most, in perchlorates, where our DFT code's match a calculation with all the electrons."}, "notes": ["Sites are numbered by element in the order of the structure's list, and are given only where an element's atoms differ by 0.05 e or more.", "A Bader charge is not an oxidation state: in a salt it's usually smaller, and in an alloy it also counts how the atoms share the space.", "Our own script averages the atoms' charges, and gives any maximum of the density on a bond between two like atoms of a non-metal or metalloid to those atoms.", "Electrons between the atoms, as in an electride, count as an atom's unless the density has a maximum there.", "The values leave out spin–orbit coupling."], "structure": {"cell": {"a": 6.375, "b": 9.031, "c": 9.025}, "sites": [["Hf", "2a", 0, 0, 0], ["Ta", "2b", 0.5, 0, 0], ["W", "2c", 0.5, 0, 0.5], ["W", "2d", 0, 0, 0.5], ["W", "4e", 0.25, 0.25, 0], ["W", "4f", 0.25, 0.25, 0.5], ["W", "8n", 0, 0.2499, 0.2515], ["W", "8o", 0.2515, 0, 0.257]], "relaxed_in": "r²SCAN", "starting_structure": "a calculated one from the Alexandria database"}, "values": {"mean_charges_e": {"Hf": 1.27, "Ta": 0.74, "W": -0.14}, "charges_of_unlike_sites_e": {"W1": 0.03, "W2": 0.01, "W3": -0.41, "W4": -0.02, "W5": -0.09, "W6": -0.21}, "mean_basin_volumes_Å3": {"Hf": 12.4, "Ta": 14.3, "W": 16.6}}, "ground_state": {"method": "r²SCAN", "program": "our DFT code", "energy_above_hull_meV_per_atom": 40, "magnetic_order": "none"}, "run_times": {"this_property": ["Our DFT code, r²SCAN single point with Bader charges (16 atoms, 864 k-points): 29 s on 16 vCPUs (AMD EPYC)."]}}